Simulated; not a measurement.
{"formula": "Cr(C3H6O)2(SCN)2", "space_group": "P-1", "property": "magnetocrystalline anisotropy and orbital moments", "method": {"name": "r²SCAN with spin–orbit coupling, in the projected form, by second variation", "program": "dft", "known_error": "Our tests hardly cover such a crystal, and so don't give its error. r²SCAN has no unique form for spins that can tilt. On 60 random magnets with small cells, in the DFT code but with older PAW data and coarser k-meshes, the spin–orbit part in its multicollinear form, which we trust less, differed from the projected form's by a median of 21%, and had the other sign for 6. In the projected form, second variation came within 10% of self-consistent runs for 56 of the 58 of those that had both."}, "notes": ["These values belong to the calculated collinear order, which may well not be the real one, and another order would have others.", "In the calculated order, spins are opposed in all of the Cr–Cr pairs at 5.67 Å and in none at 7.58 Å. The real crystal's pattern can be another.", "None of the insulators with first-row d³ or high-spin d⁵ ions that we set against measurement had a measured anisotropy over 0.3 meV per magnetic atom. Where the calculated one was larger, PBE and r²SCAN have differed by as much as a factor of two or three.", "The anisotropy is for 0 K, and includes the dipolar energy. We haven't tested the orbital moments against measurements.", "The remaining notes are on the crystal's structure and ground state.", "Without a U, the gap in r²SCAN+rVV10 of a compound with moments on an open d shell can be several times too narrow.", "r²SCAN+rVV10 can choose the wrong magnetic order, or give one to a crystal that really has none."], "caution": "Some of these results are doubtful; see the notes after them.", "structure": {"cell": {"a": 5.668, "b": 7.584, "c": 7.703, "alpha": 108.22, "beta": 99.58, "gamma": 99.09}, "sites": [["N", "2i", 0.2231, 0.8438, 0.8849], ["H", "2i", 0.0457, 0.7885, 0.5381], ["H", "2i", 0.1009, 0.5748, 0.3979], ["H", "2i", 0.1878, 0.3624, 0.6604], ["H", "2i", 0.3952, 0.6743, 0.1768], ["H", "2i", 0.463, 0.9256, 0.2437], ["H", "2i", 0.4827, 0.8093, 0.4163], ["Cr", "1a", 0, 0, 0], ["C", "2i", -0.0098, 0.3099, 0.6072], ["C", "2i", 0.1182, 0.7961, 0.2814], ["C", "2i", 0.3823, 0.8071, 0.2814], ["C", "2i", 0.3845, 0.7791, 0.8318], ["O", "2i", 0.0139, 0.1295, 0.8056], ["S", "2i", 0.3899, 0.3033, 0.2406]], "relaxed_in": "r²SCAN+rVV10", "starting_structure": "a measured one from the Crystallography Open Database"}, "values": {"anisotropy_constant_MJ_per_m3": 0.19, "anisotropy_energy_meV_per_magnetic_atom": 0.36, "easy_axis": "[1 0.73 0.56]", "hard_axis": "[1 −0.70 −0.47]", "direction_is_clear_of_the_known_error": null, "orbital_moments_μB": {"spins along [1 0.73 0.56]": {"Cr": -0.029}, "spins along [0.04 −0.54 1]": {"Cr": -0.011}}}, "ground_state": {"method": "r²SCAN+rVV10", "program": "dft", "energy_above_hull_meV_per_atom": 218, "magnetic_order": "antiferromagnetic"}, "notes_on_the_results": {"notes": ["These values may be far off, even in sign, since it is an insulator whose Cr has 4 of one spin's d orbitals, and none of the other's, over 80% full.", "Spin–orbit coupling is added to the collinear state by second variation. In r²SCAN the spin moments within atomic spheres are N ±0.04, Cr ±2.91 μB. Without spin–orbit coupling, and on a rough k-mesh, the gap is about 1.2 eV.", "The easiest direction comes out as [1 0.73 0.56]. Spins along [0.04 −0.54 1] cost 0.356 meV per magnetic atom more, and along [1 −0.70 −0.47], the hardest, 0.424. The barrier between the first two is K = 0.189 MJ/m³.", "In meV per magnetic atom, the energy along [0.04 −0.54 1] less that along [1 0.73 0.56] is made of +0.372 from spin–orbit coupling in second variation and −0.016 from the dipolar fields between the atoms (without a sample's shape). Half the change in each element's spin–orbit energy is N +0.000, H +0.000, Cr +0.376, C +0.001, O −0.003, S +0.000. That splits what two elements cause together equally between them, and would add up to the first part if second order were exact.", "Orbital moments are means over a site's atoms, projected on orthogonalised (Löwdin) atomic orbitals, in second variation, and positive where parallel to the atom's spin.", "The dipolar part is summed over the spin density of the run without spin–orbit coupling. It leaves out each atom's field on itself, taking an atom to be all the points that lie nearest to it. With touching spheres as the atoms, it would be +0.012 meV per magnetic atom, in place of −0.016.", "In its projected form, r²SCAN sees the spin density only along the direction that is being tested, so a tilt of the spins away from that direction has no exchange field.", "The finest k-mesh has 144 points, with a smearing of 0.05 eV. The directions are compared by their free energies at that smearing. The PAW data and the cutoff, of 594 eV, are the defaults of the DFT code.", "The remaining notes are on the crystal's structure and ground state.", "Its volume ends 6% smaller than in the measured structure from which it began. The calculation leaves out thermal and zero-point expansion."]}, "run_times": {"this_property": ["r²SCAN single point (54 atoms, 18 k-points, spin-polarised): 12 s on 8 vCPUs (Intel Xeon).", "NumPy and SciPy, dipolar sum over the spin density: 25 s on 8 vCPUs (Intel Xeon).", "r²SCAN single point with force-theorem magnetic anisotropy, continued from the converged state, 2 runs (54 atoms, 18 k-points, spin-polarised): 43 s and 2.4 min (144-point k-mesh for the non-self-consistent bands) on 8 vCPUs (Intel Xeon).", "Together these used 30 vCPU-minutes."]}}